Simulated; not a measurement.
{"material": "amorphous SiO₂/largely crystalline HfO₂ with an oxide layer of 50% Dy and 50% In, at 3.6×10¹⁴ cations/cm²", "family": "thinner and thicker dipole layers between amorphous silica and largely crystalline hafnia", "design": {"dopant": "Dy", "codopant": "In", "share": 50, "cations": 4}, "added_cations_1e14_per_cm2": {"Dy": 1.81, "In": 1.81}, "method": "Learned potentials made this structure. NEP89 quenched the two films, and PET-MAD relaxed them, and then, with every mass set to 25 u, melted the middle of the stack at 5000 K, held it at 3200 K for 4.5 ps, cooled it to 1400 K in 9 ps and then to 100 K, and relaxed it. r²SCAN in our DFT code at 500 eV (PAW, Γ point, dipole correction) then relaxed it for up to 12 steps, towards 0.12 eV/Å. Atoms tagged 0 stayed where the potentials put them, and those tagged 2 moved as one body. The undoped stacks' and crystalline oxides' values were calculated beforehand in our DFT code, with the same PAW files. A threshold shift is the vacuum step of a blank, which is the same stack with a layer of HfO₂, less this stack's. The learned potential is poor for open 4f shells, so it melted Y in place of Dy, and only the DFT relaxation tells the two apart. There Dy is trivalent, with its 4f electrons held in the core, so their levels are left out of the gap. The blank's layer has as many cations as this one. What HSE06 adds to the blank is taken from a blank with eight. No cell was tested for whether bonds still join the silica to the hafnia.", "check_against_measurements": "At this dose the method failed its check. With La, Al and Y, mean shifts from the blank were 0.165 V off, where predicting no shift gives 0.166, though the three came out in the measured order. From the stack with no layer, which wasn't the check's zero, they were 0.05 V off. The measured values were interpolated or scaled from other doses, and the other elements and quantities are unchecked at this one. Measured with Dy alone, in other stacks: about −0.25 V from a 1 nm cap, of which an unknown share reached the interface (Van Elshocht et al., Journal of Vacuum Science and Technology B 27, 209, 2009). No measured shift was compared for In.", "limits": "There is no silicon channel, gate metal or fixed charge, and the layer was put at the interface by hand. The potentials have no explicit long-range electrostatics. PET-MAD's energies favour large dipoles more than r²SCAN's do, so it probably exaggerates differences between layers. The slab's free faces can set its gap. The melt's height is fixed by an assumed volume for each oxide, which the added thickness mostly repeats.", "note": "This is one small glass. Its step scatters from glass to glass by 0.6 to 1.2 V, depending on the layer, so only the mean of many is a prediction. A state's shares are as our DFT code divides it among the atoms, and another division would give other shares.", "caution": "Some of these results are doubtful; see the notes after them.", "zero_of_the_shifts": "The blank only adds HfO₂ to HfO₂, which should shift nothing, yet its vacuum step lies 0.21 ± 0.05 V from that of the stack with no layer, for an unknown cause. So the zero of these shifts is unsure by about that much, and those from the blank were mostly more negative than the measured ones. This layer's mean shift is negative from the blank and positive from the stack with no layer, so the calculation doesn't show which way it moves a threshold.", "threshold_shift_of_all_cells_V": {"mean": -0.118, "standard_error": 0.064, "cells": 128, "mean_from_the_stack_with_no_layer": 0.095}, "r2SCAN": {"vacuum_step_hafnia_less_silica_eV": -1.782, "slab_gap_eV": 3.998, "highest_filled_state_shares": {"O": 0.94, "Si": 0.0, "Hf": 0.05, "In": 0.0, "Dy": 0.01}, "lowest_empty_state_shares": {"O": 0.39, "Si": 0.0, "Hf": 0.61, "In": 0.0, "Dy": 0.0}, "threshold_shift_V": 0.368, "largest_force_left_eV_per_angstrom": 0.08, "dopants": {"Dy": {"effective_coordination_number": 5.7, "oxygen_bond_angstrom": 2.272, "share_of_its_oxygens_on_Si": 0.1, "share_of_its_oxygens_on_Hf": 1.0}, "In": {"effective_coordination_number": 4.99, "oxygen_bond_angstrom": 2.101, "share_of_its_oxygens_on_Si": 0.3, "share_of_its_oxygens_on_Hf": 0.8}}, "Si_O_Si_bridges": 43, "oxygens_on_one_Si": 10, "O_O_bonds": 0}, "structure_from_the_learned_potentials": {"cell_angstrom": [10.5, 10.5, 28.0], "elements": "O O O O O Si Si Si Si O Si Si O O O O O O O O Si Si O O Si Si O O O O Si O O Si Si O O Si O O Si Si Si Si O Si O O O O O O Si Si O O O Si O O O O O Si O O O O O Si O O Hf O Hf Hf Hf Hf O O O O O O O O O O O Hf O O O O O O O O O O O O O O Hf Hf Hf O O O O O Hf Hf Hf O O O O O Hf Hf Hf Hf Hf Hf O Hf O Hf Hf O O O O O Hf Hf O O Hf O O O O In Dy Dy O O In O O O", "tags": "0110100111100100111001010110001111000011111110111000011100000000001110012211112111212112212221211212122112122121212112121221222211221111212221121111111111", "positions_angstrom": [[1.5, 6.109, 8.833], [10.269, 10.054, 12.153], [8.315, 8.839, 10.698], [9.453, 1.032, 5.506], [7.037, 5.131, 16.847], [4.208, 8.184, 6.511], [9.647, 2.476, 6.301], [9.561, 2.373, 14.741], [8.488, 7.25, 11.064], [3.556, 9.269, 10.515], [8.236, 4.676, 9.618], [3.072, 6.487, 8.699], [7.533, 4.379, 8.202], [10.23, 0.884, 14.476], [8.498, 3.562, 5.887], [2.8, 2.696, 7.825], [2.384, 1.661, 10.189], [1.273, 3.514, 11.795], [4.716, 7.574, 12.293], [9.347, 2.106, 7.864], [7.524, 4.675, 6.616], [0.693, 0.198, 13.298], [7.769, 8.031, 7.944], [3.864, 2.804, 12.164], [6.704, 9.218, 7.974], [10.463, 6.382, 9.068], [8.507, 2.69, 13.553], [3.265, 4.152, 5.741], [8.193, 6.123, 6.231], [9.105, 8.671, 5.704], [2.333, 2.342, 11.687], [6.116, 9.541, 13.824], [9.199, 0.652, 10.018], [6.285, 0.29, 12.796], [9.963, 10.041, 6.017], [0.976, 9.902, 5.498], [5.645, 8.907, 6.789], [2.952, 1.328, 8.69], [5.428, 0.248, 11.431], [1.866, 1.121, 12.725], [8.007, 3.793, 12.39], [3.471, 7.838, 11.276], [8.893, 10.217, 11.293], [5.108, 3.03, 13.183], [9.771, 4.923, 9.153], [2.338, 2.895, 6.268], [7.829, 0.381, 12.317], [3.599, 6.646, 10.206], [7.67, 6.102, 10.232], [3.351, 7.867, 7.864], [0.69, 3.065, 6.136], [9.98, 10.101, 7.639], [4.397, 5.188, 6.379], [4.839, 10.134, 10.06], [5.893, 9.134, 9.373], [6.384, 3.942, 12.672], [5.934, 4.643, 6.176], [2.359, 10.478, 6.113], [3.961, 5.355, 7.947], [3.424, 9.337, 5.691], [2.252, 0.192, 7.745], [2.692, 1.472, 5.518], [4.458, 0.77, 8.953], [8.807, 7.499, 6.838], [10.143, 7.243, 7.701], [4.354, 6.725, 5.764], [10.05, 7.058, 10.519], [8.053, 3.509, 10.755], [5.764, 1.591, 13.614], [9.003, 0.622, 8.421], [7.481, 0.161, 7.991], [2.105, 7.879, 12.109], [3.987, 5.036, 22.073], [5.137, 3.286, 22.498], [8.101, 8.658, 18.343], [6.165, 7.59, 13.53], [2.878, 5.287, 18.421], [0.698, 10.273, 16.429], [10.387, 3.295, 22.502], [3.168, 7.348, 15.399], [9.031, 5.0, 12.612], [1.88, 3.401, 18.723], [2.695, 3.293, 22.449], [6.948, 3.26, 18.72], [5.457, 5.037, 20.684], [1.255, 9.606, 14.382], [4.414, 4.917, 17.11], [5.456, 8.538, 20.682], [10.383, 10.294, 22.497], [1.803, 7.633, 14.031], [7.941, 10.293, 22.448], [7.983, 8.542, 20.49], [5.458, 1.54, 20.679], [9.212, 7.026, 18.144], [2.692, 10.29, 22.445], [6.957, 10.37, 18.856], [4.33, 1.959, 17.378], [2.736, 1.545, 20.49], [5.515, 6.423, 15.031], [2.734, 8.544, 20.485], [0.283, 3.439, 14.835], [5.134, 10.289, 22.495], [5.132, 6.787, 22.497], [1.362, 10.258, 18.871], [3.553, 5.398, 15.199], [1.322, 10.295, 20.972], [2.786, 1.272, 18.353], [7.985, 5.041, 20.493], [10.383, 6.791, 22.498], [1.576, 6.745, 18.837], [7.94, 6.795, 22.448], [9.332, 10.168, 17.565], [6.576, 3.289, 20.972], [8.195, 1.552, 18.209], [1.325, 3.295, 20.974], [1.07, 8.401, 16.896], [1.875, 5.042, 16.608], [7.987, 1.544, 20.491], [4.057, 10.147, 18.847], [7.944, 3.292, 22.449], [5.758, 6.664, 17.153], [3.985, 8.538, 22.071], [9.235, 8.542, 22.076], [8.302, 5.001, 18.382], [6.571, 6.789, 20.973], [9.238, 5.041, 22.077], [2.691, 6.794, 22.441], [3.99, 1.539, 22.073], [4.057, 7.138, 18.2], [0.404, 3.415, 17.119], [6.573, 10.29, 20.972], [0.206, 8.544, 20.686], [2.825, 10.125, 16.764], [1.301, 1.616, 16.896], [9.182, 2.276, 16.313], [9.635, 4.925, 16.844], [9.239, 1.544, 22.077], [2.654, 8.671, 18.334], [0.208, 1.548, 20.686], [2.736, 5.039, 20.488], [1.32, 6.793, 20.969], [6.878, 1.36, 16.717], [0.157, 6.714, 14.534], [0.206, 5.043, 20.684], [6.829, 6.732, 18.883], [0.473, 4.786, 13.217], [5.858, 3.25, 16.6], [5.343, 10.407, 17.129], [2.372, 5.548, 13.651], [7.838, 7.28, 12.568], [0.175, 6.625, 16.658], [6.646, 8.485, 16.886], [4.628, 3.7, 14.593], [9.538, 3.17, 18.634]]}, "structure_after_r2SCAN": {"cell_angstrom": [10.5, 10.5, 28.0], "elements": "O O O O O Si Si Si Si O Si Si O O O O O O O O Si Si O O Si Si O O O O Si O O Si Si O O Si O O Si Si Si Si O Si O O O O O O Si Si O O O Si O O O O O Si O O O O O Si O O Hf O Hf Hf Hf Hf O O O O O O O O O O O Hf O O O O O O O O O O O O O O Hf Hf Hf O O O O O Hf Hf Hf O O O O O Hf Hf Hf Hf Hf Hf O Hf O Hf Hf O O O O O Hf Hf O O Hf O O O O In Dy Dy O O In O O O", "tags": "0110100111100100111001010110001111000011111110111000011100000000001110012211112111212112212221211212122112122121212112121221222211221111212221121111111111", "positions_angstrom": [[1.5, 6.109, 8.833], [10.385, 9.992, 11.96], [8.384, 8.8, 10.569], [9.453, 1.032, 5.506], [7.252, 5.004, 16.469], [4.208, 8.184, 6.511], [9.647, 2.476, 6.301], [9.669, 2.332, 14.484], [8.542, 7.236, 11.033], [3.575, 9.298, 10.488], [8.28, 4.672, 9.578], [3.072, 6.487, 8.699], [7.533, 4.379, 8.202], [10.242, 0.824, 14.225], [8.498, 3.562, 5.887], [2.8, 2.696, 7.825], [2.303, 1.632, 10.128], [1.375, 3.632, 11.661], [4.875, 7.651, 12.187], [9.347, 2.106, 7.864], [7.524, 4.675, 6.616], [0.772, 0.191, 13.096], [7.769, 8.031, 7.944], [3.95, 2.758, 11.904], [6.704, 9.218, 7.974], [10.475, 6.382, 9.052], [8.533, 2.677, 13.389], [3.265, 4.152, 5.741], [8.193, 6.123, 6.231], [9.105, 8.671, 5.704], [2.355, 2.397, 11.563], [6.054, 9.616, 13.908], [9.156, 0.686, 10.016], [6.347, 0.257, 12.774], [9.963, 10.041, 6.017], [0.976, 9.902, 5.498], [5.645, 8.907, 6.789], [2.952, 1.328, 8.69], [5.508, 0.226, 11.402], [1.896, 1.21, 12.62], [8.066, 3.811, 12.269], [3.549, 7.872, 11.258], [8.942, 10.153, 11.228], [5.175, 2.998, 12.92], [9.797, 4.921, 9.09], [2.338, 2.895, 6.268], [7.908, 0.195, 12.355], [3.595, 6.657, 10.208], [7.712, 6.084, 10.224], [3.351, 7.867, 7.864], [0.69, 3.065, 6.136], [9.98, 10.101, 7.639], [4.397, 5.188, 6.379], [4.867, 10.137, 10.042], [5.904, 9.117, 9.37], [6.43, 3.942, 12.471], [5.934, 4.643, 6.176], [2.359, 10.478, 6.113], [3.961, 5.355, 7.947], [3.424, 9.337, 5.691], [2.252, 0.192, 7.745], [2.692, 1.472, 5.518], [4.458, 0.77, 8.953], [8.807, 7.499, 6.838], [10.143, 7.243, 7.701], [4.354, 6.725, 5.764], [10.107, 7.008, 10.534], [8.151, 3.469, 10.666], [5.88, 1.632, 13.492], [9.003, 0.622, 8.421], [7.481, 0.161, 7.991], [2.238, 7.97, 12.161], [4.192, 4.923, 21.658], [5.342, 3.172, 22.082], [8.233, 8.531, 17.93], [6.255, 7.642, 13.495], [3.116, 5.171, 18.052], [0.859, 10.203, 16.202], [10.592, 3.182, 22.086], [3.566, 7.304, 15.23], [9.056, 5.034, 12.527], [2.106, 3.279, 18.351], [2.9, 3.18, 22.033], [7.13, 3.125, 18.3], [5.662, 4.924, 20.268], [1.388, 9.65, 14.178], [4.647, 4.765, 16.794], [5.661, 8.425, 20.266], [10.588, 10.181, 22.081], [1.989, 7.689, 14.078], [8.146, 10.179, 22.032], [8.188, 8.429, 20.074], [5.663, 1.427, 20.264], [9.409, 6.934, 17.892], [2.897, 10.177, 22.029], [7.142, 10.242, 18.428], [4.576, 1.851, 16.93], [2.941, 1.432, 20.074], [5.723, 6.166, 14.685], [2.939, 8.431, 20.069], [0.413, 3.366, 14.538], [5.339, 10.176, 22.079], [5.336, 6.674, 22.081], [1.582, 10.121, 18.411], [3.711, 5.308, 14.892], [1.527, 10.182, 20.556], [3.068, 1.163, 17.92], [8.19, 4.928, 20.077], [10.588, 6.678, 22.082], [1.774, 6.649, 18.407], [8.145, 6.682, 22.032], [9.513, 10.006, 17.18], [6.78, 3.176, 20.557], [8.347, 1.456, 17.837], [1.53, 3.182, 20.558], [1.414, 8.291, 16.376], [2.089, 4.938, 16.272], [8.192, 1.431, 20.076], [4.33, 10.025, 18.415], [8.149, 3.179, 22.033], [5.93, 6.498, 16.785], [4.19, 8.425, 21.655], [9.44, 8.428, 21.66], [8.498, 4.867, 18.0], [6.776, 6.675, 20.557], [9.443, 4.928, 21.661], [2.896, 6.68, 22.025], [4.195, 1.425, 21.657], [4.29, 6.974, 17.937], [0.612, 3.318, 16.805], [6.778, 10.177, 20.556], [0.411, 8.431, 20.27], [3.096, 10.065, 16.375], [1.527, 1.536, 16.512], [9.331, 2.241, 16.064], [9.869, 4.847, 16.539], [9.444, 1.431, 21.661], [2.968, 8.567, 17.906], [0.413, 1.434, 20.27], [2.941, 4.926, 20.072], [1.525, 6.68, 20.553], [7.091, 1.228, 16.29], [0.314, 6.7, 14.376], [0.411, 4.93, 20.268], [7.022, 6.634, 18.478], [0.546, 4.907, 13.061], [6.09, 3.128, 16.1], [5.537, 10.285, 16.547], [2.497, 5.626, 13.444], [7.924, 7.369, 12.542], [0.398, 6.56, 16.51], [6.823, 8.31, 16.405], [4.636, 3.606, 14.319], [9.748, 3.072, 18.325]]}, "notes_on_the_results": {"known_limit": "Where our DFT code holds a lanthanide's 4f shell in the core, it uses pslibrary's PAW files with an added f projector. That projector was set by agreement with VASP, so a repeat in VASP isn't wholly independent. "}, "run_times": ["melt and quench of 2 cells with the learned potential PET-MAD, 64 runs (154 atoms): 1,740 to 5,097 s each on 4 vCPUs (AMD EPYC, Intel Xeon).", "r²SCAN relaxation in our DFT code, 128 runs (154 atoms): 79 to 1,364 s each on 16 vCPUs (AMD EPYC, Intel Xeon).", "HSE06 single point in our DFT code, 4 runs (154 atoms): 399 to 471 s each on 16 vCPUs (AMD EPYC)."]}